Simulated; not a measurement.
{"formula": "Co2ZrIn", "space_group": "Fm-3m", "property": "plasma frequency and Fermi velocity", "method": {"name": "r²SCAN", "program": "The DFT code and BoltzTraP2 26.3.1", "known_error": "In our tests on 28 metals, its plasma frequencies missed the measured ones by 13% in the median and were mostly too high, most of all in the magnets Fe and FeSn, at 1.7 and 2.6 times the measured."}, "notes": ["BoltzTraP2 interpolated the bands from 396 irreducible k-points. The sums over the Fermi surface are at 300 K, without spin–orbit coupling, averaged over magnetic domains. The plasma frequency is Drude's, unscreened. All electrons are taken to have one mean free path λ, which isn't calculated. Correlations that make electrons heavier are left out.", "These are the figures of the magnetic order that is given, and can change much with that order.", "The remaining notes are on the crystal's structure and ground state.", "r²SCAN can give a metal moments that are too large, or that the real one lacks, and can choose the wrong order."], "caution": "The crystal's structure or ground state is in some doubt; see the notes after the results.", "structure": {"cell": {"a": 6.3}, "sites": [["Co", "8c", 0.25, 0.25, 0.25], ["Zr", "4a", 0, 0, 0], ["In", "4b", 0.5, 0.5, 0.5]], "relaxed_in": "r²SCAN", "starting_structure": "a calculated one from the Open Quantum Materials Database"}, "values": {"plasma_frequency_eV": 3.72, "rms_fermi_velocity_1e5_m_per_s": 5.48, "resistivity_times_mean_free_path_1e-16_ohm_m2": 20.0}, "ground_state": {"method": "r²SCAN", "program": "dft", "energy_above_hull_meV_per_atom": 0, "magnetic_order": "antiferromagnetic"}, "notes_on_the_results": {"notes": ["On their own k-mesh, these sums have 0.28 states per eV and atom at the Fermi level.", "The remaining notes are on the crystal's structure and ground state.", "In its magnetic order, a distortion strains the crystal by up to 1.9%, which is averaged out in the structure that is given."]}, "run_times": {"this_property": ["r²SCAN single point with band energies, 5 runs (8 atoms, 720 k-points, spin-polarised): from 10 s (bands at 72 k-points) to 25 s (bands at 320 k-points) on 16 vCPUs (AMD EPYC), summing to 95 s.", "BoltzTraP2, band interpolation and Boltzmann transport, 3 runs (8 atoms, 8 bands): from 3 s (72 irreducible k-points) to 5 s (396 irreducible k-points) on 4 vCPUs (AMD EPYC), summing to 12 s.", "Together these used 26 vCPU-minutes."]}}